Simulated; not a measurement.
{"formula": "CuPd3Te6", "space_group": "R3", "property": "relaxed structure and formation energy", "method": {"name": "r²SCAN", "program": "dft", "known_error": "On compounds other than oxides and halides in our tests, it missed measured formation enthalpies by 0.06 eV per atom and volumes by 1.6% on average. Its competing phases and elements may have used any of our builds. Put on one zero, their energies agreed within 0.13 meV per atom in nine of ten, but about one magnetic run in fifty ended in another state."}, "notes": ["A learned potential took the relaxation's first steps, and DFT finished it. No distortion of lower symmetry was looked for, except any that an order of spins or orbitals brings, so the crystal may be unstable against one.", "The values with spin–orbit coupling rest on a further run, with no atom moved. All the others leave it out.", "The hull is built from a list of measured and predicted phases of these elements, in the same method. Most of those were relaxed by a learned potential and then loosely by DFT, which in a few left the potential's cell as it was.", "In our tests the cohesive energies of 22 transition metals missed by 0.4 eV per atom on average, and a compound carries its elements' errors in proportion.", "The states at the Fermi level are averaged over about 0.1 eV.", "A label such as Pd1 counts that element's sites, in the structure's order.", "The formation energy is relative to fcc Cu, fcc Pd (ferromagnetic in r²SCAN, unlike the real metal; the moments lower that metal by about 10 meV per Pd atom) and trigonal Te.", "Our list of phases has no other structure of this formula, so none was compared."], "structure": {"cell": {"a": 6.941, "c": 17.715}, "sites": [["Cu", "3a", 0, 0, 0], ["Pd", "3a", 0, 0, 0.2005], ["Pd", "3a", 0, 0, 0.5072], ["Pd", "3a", 0, 0, 0.7031], ["Te", "9b", 0.0062, 0.6981, 0.1019], ["Te", "9b", 0.027, 0.3595, 0.2705]], "relaxed_in": "r²SCAN", "before_relaxation": {"source": "a calculated one from the Alexandria database", "space_group": "R3", "cell": {"a": 7.061, "c": 17.316}, "sites": [["Cu", "3a", 0, 0, 0], ["Pd", "3a", 0, 0, 0.2021], ["Pd", "3a", 0, 0, 0.5082], ["Pd", "3a", 0, 0, 0.7053], ["Te", "9b", 0.0071, 0.6971, 0.1029], ["Te", "9b", 0.0253, 0.3573, 0.2722]]}}, "values": {"formation_energy_eV_per_atom": -0.221, "energy_above_hull_meV_per_atom": 79, "cohesive_energy_eV_per_atom": 3.2, "band_gap_eV": 0.0, "states_at_fermi_level_per_eV_per_atom": 0.52, "unenhanced_sommerfeld_coefficient_mJ_per_K2_per_mol_of_atoms": 1.22, "density_g_per_cm3": 7.74, "volume_Å3_per_atom": 24.64, "magnetic_order": "none", "formation_energy_with_spin_orbit_eV_per_atom": -0.221, "band_gap_with_spin_orbit_eV": 0.0, "states_at_fermi_level_with_spin_orbit_per_eV_per_atom": 0.5, "dimensions_of_bonding": 3, "is_polar": true, "nearest_neighbours_Å": {"Cu–Te": 2.66, "Pd–Te": 2.71}, "neighbours": {"Cu": "6 Te (3 at 2.66 and 3 at 2.78 Å) [CuTe₆ octahedron, angles 82 to 104°]", "Pd1": "6 Te (3 at 2.71 and 3 at 2.74 Å) [PdTe₆ octahedron, angles 84 to 101°]", "Pd2": "6 Te (3 at 2.71 and 3 at 2.73 Å) [PdTe₆ octahedron, angles 84 to 100°]", "Pd3": "6 Te (3 at 2.71 and 3 at 2.76 Å) [PdTe₆ octahedron, angles 84 to 103°]", "Te1": "3 Pd (2 at 2.71 and 1 at 2.74 Å) and 1 Cu at 2.78 Å", "Te2": "1 Cu at 2.66 Å and 3 Pd (1 at 2.71, 1 at 2.73 and 1 at 2.76 Å)"}, "shortest_distances_of_other_pairs_Å": {"Pd–Pd": 3.47, "Cu–Pd": 3.55}, "lowest_mixture_of_other_formulas": [{"formula": "PdTe2", "space_group": "P-3m1", "share_of_atoms": 0.9, "formation_energy_eV_per_atom": -0.334, "structure_is_from": "the Materials Project"}, {"formula": "Cu", "share_of_atoms": 0.1}], "energy_above_that_mixture_meV_per_atom": 79}, "notes_on_the_results": {"notes": ["Through its 6 Te, Cu shares a face with 1 Pd, edges with 3 Pd, and corners with 9 Pd. Through its 6 Te, Pd1 shares a face with 1 Cu, edges with 3 Pd, and corners with 3 Cu and 6 Pd (Pd–Te–Pd 130 to 132°). Through its 6 Te, Pd2 shares a face with 1 Pd, edges with 3 Pd, and corners with 6 Cu and 3 Pd (Pd–Te–Pd 120°). Through its 6 Te, Pd3 shares a face with 1 Pd, edges with 3 Cu, and corners with 9 Pd (Pd–Te–Pd 120 to 132°).", "No lower state came from starting with parallel or opposed spins."]}, "run_times": {"relaxation_and_ground_state": ["The learned potential PET-MAD, first guess at the structure, which DFT may not use (10 atoms): 12 s on 4 vCPUs (AMD EPYC).", "r²SCAN single point, 7 runs (10 atoms): from 18 s (5×5×5 k-mesh, light settings) to 41 s (5×5×5 k-mesh, spin-polarised, light settings) on 4 vCPUs (Intel Xeon), summing to 3.5 min.", "r²SCAN single point, 5 runs: from 16 s to 50 s (both of those: 20 atoms, 64 k-points, spin-polarised, light settings) on 16 vCPUs, summing to 2.3 min.", "r²SCAN relaxation, 3 runs (10 atoms): from 13 s (162 k-points, 8 steps) to 29 s (162 k-points, 6 steps) on 16 vCPUs, summing to 60 s.", "r²SCAN single point with band energies (10 atoms, 6×6×6 k-mesh, bands at 172 k-points): 20 s on 16 vCPUs (AMD EPYC).", "r²SCAN single point with density of states (10 atoms, 98 k-points, 784-point k-mesh for the density of states): 9 s on 16 vCPUs (AMD EPYC).", "r²SCAN+SOC single point with density of states (10 atoms, 98 k-points, 784-point k-mesh for the density of states): 44 s on 16 vCPUs (AMD EPYC).", "Together these used 87 vCPU-minutes."]}}